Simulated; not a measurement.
{"formula": "BaPdH4", "space_group": "Cmcm", "property": "relaxed structure and formation energy", "method": {"name": "r²SCAN", "program": "dft", "known_error": "On compounds other than oxides and halides in our tests, it missed measured formation enthalpies by 0.06 eV per atom and volumes by 1.6% on average. Its competing phases and elements may have used any of our builds. Put on one zero, their energies agreed within 0.13 meV per atom in nine of ten, but about one magnetic run in fifty ended in another state."}, "notes": ["A learned potential took the relaxation's first steps, and DFT finished it. No distortion of lower symmetry was looked for, except any that an order of spins or orbitals brings, so the crystal may be unstable against one.", "The hull is built from a list of measured and predicted phases of these elements, in the same method. Most of those were relaxed by a learned potential and then loosely by DFT, which in a few left the potential's cell as it was.", "In our tests the cohesive energies of 22 transition metals missed by 0.4 eV per atom on average, and a compound carries its elements' errors in proportion.", "The states at the Fermi level are averaged over about 0.1 eV.", "The formation energy leaves out zero-point energy, which matters with so much hydrogen.", "A label such as H1 counts that element's sites, in the structure's order.", "The formation energy is relative to bcc Ba, fcc Pd (ferromagnetic in r²SCAN, unlike the real metal; the moments lower that metal by about 10 meV per Pd atom) and H₂ molecules.", "Our list of phases has no other structure of this formula, so none was compared."], "structure": {"cell": {"a": 3.989, "b": 13.252, "c": 5.598}, "sites": [["Ba", "4c", 0, 0.367, 0.25], ["Pd", "4c", 0, 0.0896, 0.25], ["H", "4a", 0, 0, 0], ["H", "4c", 0, 0.5854, 0.25], ["H", "8f", 0, 0.1807, 0.0367]], "relaxed_in": "r²SCAN", "before_relaxation": {"source": "a calculated one, made by putting other elements into a structure from the Materials Project or the Crystallography Open Database and relaxing it with the learned potential PET-OMat", "space_group": "Cmcm", "cell": {"a": 4.032, "b": 13.375, "c": 5.605}, "sites": [["Ba", "4c", 0, 0.3658, 0.25], ["Pd", "4c", 0, 0.0887, 0.25], ["H", "4a", 0, 0, 0], ["H", "4c", 0, 0.5838, 0.25], ["H", "8f", 0, 0.1802, 0.0369]]}}, "values": {"formation_energy_eV_per_atom": -0.42, "energy_above_hull_meV_per_atom": 44, "cohesive_energy_eV_per_atom": 3.0, "band_gap_eV": 0.0, "states_at_fermi_level_per_eV_per_atom": 0.25, "unenhanced_sommerfeld_coefficient_mJ_per_K2_per_mol_of_atoms": 0.59, "density_g_per_cm3": 5.56, "volume_Å3_per_atom": 12.33, "magnetic_order": "none", "dimensions_of_bonding": 3, "is_polar": false, "nearest_neighbours_Å": {"Pd–H": 1.7, "Ba–H": 2.64}, "neighbours": {"Ba": "13 H at 2.64 to 3.01 Å", "Pd": "6 H (2 at 1.70, 2 at 1.83 and 2 at 2.00 Å) [PdH₆ octahedron, uneven bonds, angles 86 to 99°]", "H1": "2 Pd at 1.83 Å (180° apart) and 4 Ba at 3.01 Å", "H2": "2 Pd at 2.00 Å (177° apart) and 3 Ba (2 at 2.87 and 1 at 2.89 Å)", "H3": "1 Pd at 1.70 Å and 3 Ba (2 at 2.64 and 1 at 2.74 Å)"}, "shortest_distances_of_other_pairs_Å": {"Ba–Pd": 3.48, "Pd–Pd": 3.67, "Ba–Ba": 3.99}, "lowest_mixture_of_other_formulas": [{"formula": "BaPdH3", "space_group": "I4/mcm", "share_of_atoms": 0.833, "formation_energy_eV_per_atom": -0.557, "structure_is_from": "OQMD"}, {"formula": "H2", "share_of_atoms": 0.167}], "energy_above_that_mixture_meV_per_atom": 44}, "notes_on_the_results": {"notes": ["Through its 13 H, Ba shares faces with 4 Ba and 6 Pd, edges with 4 Ba and 1 Pd, and corners with 6 Ba. Through its 6 H, Pd shares faces with 6 Ba, an edge with 1 Ba, and corners with 4 Pd (Pd–H–Pd 177 to 180°).", "No lower state came from starting with parallel or opposed spins.", "Its electrons could fill whole bands, but these overlap the next by at least 1.36 eV."]}, "run_times": {"relaxation_and_ground_state": ["The learned potential PET-MAD, first guess at the structure, which DFT may not use (12 atoms): 12 s on 4 vCPUs (Intel Xeon).", "r²SCAN single point, 6 runs (12 atoms): from 11 s (240 k-points, light settings) to 26 s (216 k-points, spin-polarised, light settings) on 4 vCPUs (Intel Xeon), summing to 98 s.", "r²SCAN single point, 5 runs: from 4 s (12 atoms, 648 k-points) to 16 s (24 atoms, 120 k-points, spin-polarised, light settings) on 16 vCPUs, summing to 44 s.", "r²SCAN relaxation, 2 runs (12 atoms): 10 s (270 k-points, 6 steps) and 15 s (648 k-points, 4 steps) on 16 vCPUs (Intel Xeon).", "r²SCAN single point with band energies (12 atoms, 320 k-points, bands at 256 k-points): 8 s on 16 vCPUs (Intel Xeon).", "Together these used 28 vCPU-minutes."]}}